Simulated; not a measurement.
{"formula": "CaZn2Sb2", "space_group": "P-3m1", "property": "Mössbauer parameters", "of": {"nucleus": "121Sb"}, "method": {"name": "r²SCAN+rVV10", "program": "dft", "known_error": "In our tests its isomer shifts missed 16 measured ones by 0.5 mm/s on average, and its quadrupole couplings missed 83 measured ones of various elements, three of them Sb's, by 10% in the median."}, "notes": ["The parameters are for atoms at rest. The coupling is eQVzz, for a tabulated quadrupole moment Q of −543 mb (Stone, IAEA, INDC(NDS)-0833, 2021).", "The isomer shift is against InSb, from the density at the nucleus by a straight line that is fitted to measured shifts. In our tests that line put InSb itself at +0.47 mm/s, and not at zero. How well it ranks similar crystals hasn't been tested.", "Spin–orbit coupling is left out, which can move the gradients at and beside Sb. In our tests it moved some heavy elements' by next to nothing, and Bi's in Bi₂Se₃ by over half.", "The remaining notes are on the crystal's structure and ground state.", "With spin–orbit coupling a gap in r²SCAN+rVV10 is usually too narrow, so it needn't be nearer the real one than the gap without."], "caution": "The crystal's structure or ground state is in some doubt; see the notes after the results.", "values": {"sites": {"Sb": {"isomer_shift_mm_per_s": 1.42, "quadrupole_coupling_mm_per_s": 1.22, "Vzz_1e21_V_per_m2": -2.79, "asymmetry": 0, "Vzz_axis": "along c (towards a neighbouring Zn)"}}}, "structure": {"cell": {"a": 4.42, "c": 7.414}, "sites": [["Ca", "1a", 0, 0, 0], ["Zn", "2d", "1/3", "2/3", 0.3683], ["Sb", "2d", "1/3", "2/3", 0.7421]], "relaxed_in": "r²SCAN+rVV10", "starting_structure": "a measured one from the Crystallography Open Database"}, "ground_state": {"method": "r²SCAN+rVV10", "program": "dft", "energy_above_hull_meV_per_atom": 0, "magnetic_order": "none"}, "notes_on_the_results": {"notes": ["By Löwdin's projections, Sb's valence shell holds 1.70 s and 4.51 p electrons, of which the p orbital along the axis of Vzz holds 1.53 electrons, and the two across it 1.49 each on average. These counts move charge from anions to cations, so they compare only between sites with like neighbours, and to about 0.03 electron. So small an imbalance says little about the gradient. In a few test crystals an s electron was worth about −19 mm/s of shift, and a p electron +1.", "The remaining notes are on the crystal's structure and ground state.", "In r²SCAN+rVV10, a gap as narrow as this crystal's is often half the real one, or less."]}, "run_times": {"this_property": ["r²SCAN+rVV10 single point with electric field gradients (5 atoms, 375 k-points): 8 s on 4 vCPUs (Intel Xeon).", "r²SCAN+rVV10 single point (5 atoms, 375 k-points): 11 s on 4 vCPUs (AMD EPYC).", "Together these used 76 vCPU-seconds."]}}